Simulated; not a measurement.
{"material": "amorphous Al₀.₆Si₀.₄N₁.₁₃ on GaN", "family": "amorphous insulators on GaN and silicon carbide", "design": {"channel": "GaN", "host": "Al", "guest": "Si", "share": 0.4, "nitrogen": 1}, "what": "one cell of amorphous Al₀.₆Si₀.₄N₁.₁₃", "formula": "Al40N76Si27", "method": "Quenched from the melt with the learned potential PET-MAD, which also gave the vibrations, and relaxed with its cell in r²SCAN (our DFT code). The gap with vibrations is from one snapshot, so its difference from the gap at rest is noisy. A gap is at Γ. It passes over one filled level for every 20 anions, and up to as many empty ones that are spread over fewer than ten atoms. The optical permittivity is from r²SCAN in VASP.", "check_against_measurements": {"summary": "Barriers for holes were compared with 18 photoemission values from three groups, mostly of simple oxides on GaN. A change of insulator within one group's values was 0.63 eV off, against 1.03 eV for predicting no change, but among the metal oxides alone it was hardly better than predicting no change. Barriers for electrons failed the same check (1.6 eV off, no better than no change), and oxynitrides, the interface's own dipole and the other properties are unchecked.", "properties": {"barrier for holes": {"bar": "missed, with an error in a change of 0.63 eV, where 0.5 was allowed and predicting no change gives 1.03", "least_change_taken_as_resolved": "0.65 eV"}}, "failed": {"barrier for electrons": "an error in a change of 1.63 eV, against a bar of 0.50 and 1.60 for predicting no change"}}, "known_limit": "Against 12 measured cases on GaN and SiC, ten of this method's conduction edges were within about 0.8 eV, as often high as low. MgO's was about 3 eV too low, and that of an oxide of Al and Ti 1.5 eV too high. So a change in the barrier for electrons between insulators was no better than predicting none.", "caveats": ["By our own rule, a cell is partly crystallised if its cations' strongest Bragg peak is over half a perfect crystal's. Glassy ones have 0.15 to 0.4 of it, and some lie between.", "The hybrid's gaps of these glasses can miss those of real films by about 2 eV either way. Silica's is 9.9 eV against a measured 8.9 (Afanas'ev and Stesmans, 2000), and MgO's barriers on GaN are 2.3 eV for holes and 0.1 for electrons, against a measured 1.2 and 2.8 (Supardan and colleagues, 2019)."], "quench_ps": 14.1, "partly_crystallised": false, "density_g_cm3": 2.818, "optical_permittivity_zz": 3.952, "gap_ev": {"r2scan": 2.854, "hse06": 3.671, "dielectric_dependent_pbe0": 4.438, "dielectric_dependent_pbe0_with_vibrations": 4.275}, "cations": {"Al": {"anions_around": 3.975, "median_bond_angstrom": 1.896}, "Si": {"anions_around": 4.0, "median_bond_angstrom": 1.744}}, "largest_force_left_ev_angstrom": 0.034, "structure_from_learned_potential": {"lattice_angstrom": [[11.98, 0.0, 0.0], [0.0, 11.98, 0.0], [0.0, 0.0, 11.98]], "sites_fractional": [["N", 0.6985, 0.7036, 0.9057], ["N", 0.0436, 0.8067, 0.1579], ["N", 0.3411, 0.7346, 0.5126], ["Al", 0.5463, 0.9614, 0.9859], ["N", 0.9598, 0.2253, 0.2213], ["N", 0.3369, 0.4894, 0.896], ["Si", 0.3044, 0.5986, 0.1761], ["Si", 0.3339, 0.6303, 0.9387], ["N", 0.8932, 0.8609, 0.9134], ["N", 0.6323, 0.241, 0.6856], ["N", 0.4373, 0.1766, 0.606], ["N", 0.5765, 0.0749, 0.4547], ["Si", 0.6953, 0.1514, 0.2396], ["Al", 0.054, 0.3891, 0.0096], ["Al", 0.1675, 0.167, 0.7836], ["N", 0.5574, 0.1925, 0.2682], ["N", 0.5166, 0.4298, 0.2812], ["Al", 0.023, 0.6116, 0.8363], ["N", 0.049, 0.0772, 0.8208], ["Si", 0.5465, 0.5688, 0.2567], ["Si", 0.5722, 0.6513, 0.8529], ["Al", 0.4018, 0.3977, 0.0215], ["Al", 0.0893, 0.8306, 0.554], ["N", 0.0732, 0.7212, 0.9256], ["Al", 0.1662, 0.8017, 0.8215], ["Si", 0.1195, 0.5805, 0.6151], ["Al", 0.5135, 0.0408, 0.3152], ["N", 0.6458, 0.6152, 0.1591], ["Al", 0.6076, 0.8233, 0.6619], ["N", 0.1558, 0.2817, 0.0682], ["Al", 0.9585, 0.0459, 0.7089], ["Al", 0.8695, 0.5847, 0.6633], ["N", 0.8852, 0.3471, 0.7751], ["N", 0.6029, 0.996, 0.67], ["Si", 0.5203, 0.298, 0.6221], ["N", 0.2002, 0.9305, 0.5065], ["Al", 0.2901, 0.6899, 0.6709], ["N", 0.4356, 0.6461, 0.2134], ["Al", 0.2131, 0.4469, 0.8102], ["N", 0.3865, 0.9574, 0.3197], ["Si", 0.4494, 0.4391, 0.8023], ["N", 0.5719, 0.8549, 0.1029], ["N", 0.0005, 0.7783, 0.4319], ["Al", 0.2805, 0.0602, 0.2873], ["Al", 0.4282, 0.1918, 0.931], ["N", 0.3054, 0.4567, 0.1399], ["N", 0.1584, 0.3651, 0.3128], ["N", 0.7222, 0.2623, 0.8908], ["N", 0.2434, 0.3181, 0.5284], ["Si", 0.6848, 0.9243, 0.1452], ["N", 0.814, 0.0883, 0.7138], ["N", 0.8198, 0.6256, 0.5265], ["N", 0.5696, 0.5125, 0.8245], ["Si", 0.5143, 0.4535, 0.4202], ["N", 0.2761, 0.156, 0.4044], ["Al", 0.7752, 0.2386, 0.7397], ["Al", 0.277, 0.6184, 0.4259], ["N", 0.8196, 0.8608, 0.1459], ["N", 0.1399, 0.3151, 0.7623], ["Si", 0.2599, 0.1817, 0.0637], ["Al", 0.1642, 0.781, 0.0449], ["Al", 0.0578, 0.1539, 0.1337], ["N", 0.2947, 0.7137, 0.8269], ["Al", 0.3136, 0.4413, 0.5785], ["Al", 0.0736, 0.7182, 0.2873], ["Al", 0.0436, 0.983, 0.937], ["Si", 0.1803, 0.3907, 0.1719], ["Si", 0.1749, 0.2644, 0.4111], ["N", 0.7541, 0.8494, 0.7187], ["N", 0.5218, 0.7443, 0.7549], ["N", 0.2036, 0.0932, 0.1607], ["Al", 0.4213, 0.7994, 0.8531], ["N", 0.4039, 0.9562, 0.5745], ["Al", 0.8393, 0.9597, 0.0131], ["N", 0.2092, 0.6329, 0.2847], ["N", 0.7666, 0.172, 0.3675], ["N", 0.7457, 0.2079, 0.1241], ["Al", 0.6926, 0.4676, 0.1131], ["Al", 0.5023, 0.3099, 0.1846], ["N", 0.3972, 0.5236, 0.4722], ["Al", 0.9202, 0.9184, 0.4512], ["Al", 0.598, 0.1176, 0.7702], ["N", 0.3899, 0.2401, 0.0786], ["N", 0.2787, 0.1276, 0.9113], ["N", 0.2151, 0.1095, 0.6283], ["N", 0.0692, 0.4743, 0.1366], ["N", 0.1259, 0.7262, 0.6638], ["N", 0.0089, 0.9747, 0.5796], ["N", 0.8676, 0.6371, 0.0672], ["Si", 0.8987, 0.6708, 0.4093], ["Si", 0.8337, 0.3486, 0.913], ["N", 0.268, 0.6722, 0.0579], ["Si", 0.5064, 0.0507, 0.5734], ["N", 0.0597, 0.1695, 0.4444], ["N", 0.5512, 0.1046, 0.9144], ["Al", 0.6196, 0.2248, 0.4161], ["Al", 0.6143, 0.3875, 0.9172], ["N", 0.5624, 0.3959, 0.0668], ["N", 0.47, 0.3251, 0.8811], ["Si", 0.2857, 0.9787, 0.8937], ["Si", 0.8018, 0.7824, 0.83], ["Si", 0.7947, 0.6019, 0.9419], ["Si", 0.2768, 0.975, 0.6319], ["Al", 0.104, 0.5087, 0.3419], ["N", 0.8161, 0.4209, 0.1889], ["N", 0.5914, 0.5839, 0.3994], ["Al", 0.6816, 0.1574, 0.9936], ["Al", 0.932, 0.1499, 0.347], ["N", 0.4283, 0.3973, 0.6707], ["N", 0.9726, 0.0195, 0.0736], ["Al", 0.9549, 0.756, 0.0218], ["Si", 0.0197, 0.3923, 0.7631], ["Al", 0.7712, 0.7078, 0.1859], ["N", 0.0679, 0.473, 0.8797], ["N", 0.9414, 0.9905, 0.316], ["N", 0.9247, 0.3086, 0.0105], ["N", 0.4104, 0.9262, 0.9296], ["Si", 0.9533, 0.9251, 0.1909], ["N", 0.0071, 0.5186, 0.6786], ["Al", 0.9306, 0.5212, 0.1756], ["N", 0.8707, 0.6439, 0.8114], ["Si", 0.8634, 0.2936, 0.1439], ["N", 0.7804, 0.7175, 0.3414], ["Al", 0.4823, 0.6642, 0.4948], ["N", 0.6649, 0.0041, 0.2605], ["N", 0.9733, 0.5946, 0.3104], ["N", 0.4712, 0.6771, 0.9574], ["N", 0.7573, 0.4675, 0.9542], ["N", 0.1763, 0.9087, 0.9572], ["Si", 0.7508, 0.977, 0.6492], ["N", 0.2513, 0.9243, 0.7589], ["N", 0.5633, 0.3433, 0.4922], ["Al", 0.3456, 0.8851, 0.4504], ["N", 0.7857, 0.9475, 0.5145], ["Al", 0.5225, 0.7122, 0.1004], ["Si", 0.3079, 0.1932, 0.5437], ["N", 0.6042, 0.7507, 0.5288], ["N", 0.6994, 0.0063, 0.0237], ["Al", 0.7169, 0.0244, 0.4098], ["Si", 0.115, 0.0602, 0.5219], ["N", 0.1448, 0.5591, 0.4813], ["N", 0.2413, 0.5369, 0.681], ["Si", 0.6966, 0.6746, 0.4525]]}, "structure_after_r2scan": {"lattice_angstrom": [[12.101, -0.074, 0.04], [-0.074, 11.915, -0.03], [0.04, -0.03, 11.86]], "sites_fractional": [["N", 0.7009, 0.7037, 0.9068], ["N", 0.042, 0.8067, 0.1596], ["N", 0.3423, 0.7342, 0.5132], ["Al", 0.5465, 0.9618, 0.9837], ["N", 0.9595, 0.227, 0.2216], ["N", 0.337, 0.4892, 0.895], ["Si", 0.3039, 0.6011, 0.176], ["Si", 0.3343, 0.631, 0.9379], ["N", 0.8978, 0.8609, 0.9124], ["N", 0.6323, 0.2414, 0.6828], ["N", 0.4372, 0.1759, 0.6074], ["N", 0.5758, 0.0721, 0.4542], ["Si", 0.6964, 0.1509, 0.2399], ["Al", 0.0532, 0.3884, 0.0096], ["Al", 0.1673, 0.1665, 0.7845], ["N", 0.5596, 0.1906, 0.2669], ["N", 0.512, 0.4288, 0.2798], ["Al", 0.0232, 0.612, 0.8347], ["N", 0.0486, 0.0777, 0.8231], ["Si", 0.5445, 0.5675, 0.2553], ["Si", 0.5742, 0.6523, 0.855], ["Al", 0.4024, 0.3986, 0.023], ["Al", 0.0871, 0.8301, 0.5556], ["N", 0.0746, 0.7208, 0.9261], ["Al", 0.1682, 0.8013, 0.8227], ["Si", 0.1202, 0.5794, 0.6146], ["Al", 0.5151, 0.0379, 0.3128], ["N", 0.6441, 0.6152, 0.1577], ["Al", 0.6106, 0.8238, 0.6623], ["N", 0.1545, 0.2819, 0.0668], ["Al", 0.9578, 0.0468, 0.7113], ["Al", 0.8695, 0.5798, 0.6634], ["N", 0.8841, 0.3496, 0.7721], ["N", 0.6026, 0.9959, 0.6714], ["Si", 0.5202, 0.2984, 0.622], ["N", 0.1992, 0.9294, 0.5055], ["Al", 0.2887, 0.6906, 0.6689], ["N", 0.4353, 0.6463, 0.2145], ["Al", 0.2125, 0.4462, 0.8103], ["N", 0.3863, 0.9568, 0.317], ["Si", 0.4498, 0.4395, 0.8035], ["N", 0.5711, 0.8569, 0.101], ["N", 0.9974, 0.7785, 0.4342], ["Al", 0.2816, 0.0593, 0.2861], ["Al", 0.4279, 0.1916, 0.9344], ["N", 0.304, 0.459, 0.1384], ["N", 0.1594, 0.3653, 0.3129], ["N", 0.7219, 0.2631, 0.8891], ["N", 0.2467, 0.3183, 0.5288], ["Si", 0.6859, 0.9243, 0.1415], ["N", 0.8161, 0.0918, 0.7123], ["N", 0.8174, 0.6221, 0.5274], ["N", 0.5698, 0.5128, 0.826], ["Si", 0.5121, 0.4529, 0.4197], ["N", 0.2754, 0.1556, 0.4042], ["Al", 0.7739, 0.2404, 0.7368], ["Al", 0.2767, 0.6175, 0.4255], ["N", 0.8191, 0.8612, 0.145], ["N", 0.1381, 0.3142, 0.7613], ["Si", 0.2583, 0.1828, 0.0637], ["Al", 0.1639, 0.7808, 0.0463], ["Al", 0.0582, 0.1532, 0.1367], ["N", 0.2973, 0.7148, 0.8252], ["Al", 0.3164, 0.4417, 0.5798], ["Al", 0.0727, 0.7186, 0.2897], ["Al", 0.0456, 0.9814, 0.9381], ["Si", 0.1803, 0.3919, 0.171], ["Si", 0.1763, 0.2649, 0.412], ["N", 0.7558, 0.852, 0.7197], ["N", 0.5267, 0.7452, 0.7571], ["N", 0.202, 0.0939, 0.1623], ["Al", 0.424, 0.7989, 0.8522], ["N", 0.4014, 0.9567, 0.5748], ["Al", 0.8418, 0.9601, 0.012], ["N", 0.2084, 0.6347, 0.2844], ["N", 0.7656, 0.1724, 0.369], ["N", 0.7487, 0.2047, 0.1233], ["Al", 0.6928, 0.4667, 0.1126], ["Al", 0.503, 0.3071, 0.1844], ["N", 0.397, 0.5245, 0.4721], ["Al", 0.9193, 0.9189, 0.4534], ["Al", 0.5935, 0.1199, 0.7707], ["N", 0.3877, 0.2412, 0.0821], ["N", 0.2787, 0.1286, 0.9127], ["N", 0.215, 0.1094, 0.6289], ["N", 0.0688, 0.4743, 0.1387], ["N", 0.1267, 0.7257, 0.6649], ["N", 0.009, 0.974, 0.5817], ["N", 0.8678, 0.637, 0.0678], ["Si", 0.897, 0.6696, 0.4102], ["Si", 0.8328, 0.3504, 0.9116], ["N", 0.2685, 0.6744, 0.0576], ["Si", 0.5055, 0.0493, 0.5742], ["N", 0.0604, 0.1698, 0.4461], ["N", 0.551, 0.1067, 0.9179], ["Al", 0.6189, 0.2232, 0.4172], ["Al", 0.6141, 0.3859, 0.9159], ["N", 0.5641, 0.3932, 0.0668], ["N", 0.4695, 0.3244, 0.8811], ["Si", 0.2866, 0.9788, 0.8945], ["Si", 0.8037, 0.7837, 0.8303], ["Si", 0.7957, 0.6025, 0.9417], ["Si", 0.2753, 0.9751, 0.6315], ["Al", 0.1027, 0.5086, 0.3398], ["N", 0.8153, 0.4214, 0.1884], ["N", 0.5905, 0.5827, 0.3986], ["Al", 0.6837, 0.1568, 0.9922], ["Al", 0.9314, 0.151, 0.3488], ["N", 0.4299, 0.3985, 0.6706], ["N", 0.9739, 0.0191, 0.075], ["Al", 0.957, 0.7554, 0.022], ["Si", 0.0196, 0.3917, 0.7624], ["Al", 0.7706, 0.7064, 0.1853], ["N", 0.0675, 0.4736, 0.8795], ["N", 0.9403, 0.9912, 0.3176], ["N", 0.9232, 0.3105, 0.0088], ["N", 0.4112, 0.9277, 0.9268], ["Si", 0.9519, 0.9248, 0.1918], ["N", 0.0071, 0.5176, 0.6768], ["Al", 0.9306, 0.5217, 0.1755], ["N", 0.872, 0.6444, 0.8113], ["Si", 0.8637, 0.2936, 0.1441], ["N", 0.7806, 0.7155, 0.3415], ["Al", 0.4821, 0.6642, 0.4944], ["N", 0.6658, 0.0032, 0.259], ["N", 0.9732, 0.5937, 0.3118], ["N", 0.4708, 0.6771, 0.9581], ["N", 0.756, 0.4681, 0.9534], ["N", 0.1777, 0.909, 0.9597], ["Si", 0.7504, 0.9801, 0.6498], ["N", 0.2488, 0.9255, 0.7595], ["N", 0.5622, 0.3432, 0.4908], ["Al", 0.3445, 0.8842, 0.4496], ["N", 0.7852, 0.9489, 0.5142], ["Al", 0.5221, 0.7134, 0.1014], ["Si", 0.3086, 0.1928, 0.5443], ["N", 0.6044, 0.751, 0.5279], ["N", 0.7023, 0.0038, 0.0169], ["Al", 0.716, 0.0237, 0.4095], ["Si", 0.1152, 0.0593, 0.5221], ["N", 0.144, 0.5599, 0.4795], ["N", 0.2403, 0.5365, 0.6804], ["Si", 0.6962, 0.6724, 0.4531]]}, "run_times": ["r²SCAN and HSE06 on the channel's crystal in our DFT code (4 atoms): 11 s on 16 vCPUs (Intel Xeon).", "melt, quench and vibrations of the glass with PET-MAD, 6 runs (143 atoms): 4,135 to 4,321 s each on 4 vCPUs (AMD EPYC).", "r²SCAN relaxation of the glass in our DFT code, 6 runs (143 atoms): 68 to 460 s each on 16 vCPUs (AMD EPYC).", "levels of the glass in our DFT code, once with HSE06 and twice with dielectric-dependent PBE0, 6 runs (143 atoms): 167 to 442 s each on 16 vCPUs (AMD EPYC, Intel Xeon).", "melt and quench of the insulator on the channel with PET-MAD, 10 runs (319 atoms): 769 to 3,129 s each on 16 vCPUs (AMD EPYC, Intel Xeon).", "r²SCAN relaxation of the stack in our DFT code, 10 runs (409 atoms): 404 to 847 s each on 16 vCPUs (AMD EPYC, Intel Xeon)."]}